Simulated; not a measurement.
{"formula": "AgPtSbS3", "space_group": "P2_12_12_1", "property": "band gap", "method": {"name": "HSE06, without phonons or spin–orbit coupling, but for the values that name the coupling", "program": "dft", "known_error": "In our tests on nine compounds of Pd, Pt or Ir without moments, none an oxide, fluoride or chloride, HSE06 missed the measured gap by 0.3 eV on average, either way."}, "notes": ["HSE06's band edges were sought on its k-mesh, at points where the ground state's bands lie at or near their edges, and where its own levels pointed to a narrower gap. So a place that symmetry doesn't fix is usually taken from those bands, and is only rough.", "The change that spin–orbit coupling makes to the gap is from HSE06 made self-consistent with it.", "Coordinates of k are in the reciprocal axes of the conventional cell."], "values": {"band_gap_eV": 1.66, "gap_type": "indirect, but nearly direct", "valence_top_at": "near k = (0.17, 0, 0)", "conduction_bottom_at": "near k = (0.26, 0, 0)", "least_direct_gap_eV": 1.68, "least_direct_gap_at": "near k = (0.2, 0, 0)", "band_gap_with_spin_orbit_eV": 1.63, "least_direct_gap_with_spin_orbit_eV": 1.64}, "structure": {"cell": {"a": 4.981, "b": 7.974, "c": 13.406}, "sites": [["Ag", "4a", 0.0443, 0.1394, 0.4407], ["Pt", "4a", 0.0153, 0.6112, 0.7458], ["Sb", "4a", 0.0199, 0.1511, 0.1297], ["S", "4a", 0.1854, 0.126, 0.9127], ["S", "4a", 0.2239, 0.356, 0.7121], ["S", "4a", 0.2159, 0.5941, 0.9019]], "relaxed_in": "r²SCAN", "starting_structure": "a calculated one from the Open Quantum Materials Database"}, "ground_state": {"method": "r²SCAN", "program": "dft", "energy_above_hull_meV_per_atom": 11, "band_gap_eV": 1.02, "band_gap_with_spin_orbit_eV": 0.99, "magnetic_order": "none"}, "notes_on_the_results": {"notes": ["At their nearest, the two edges' k-points lie 0.11 Å⁻¹ apart."]}, "run_times": {"this_property": ["HSE06 single point with band energies (24 atoms, 30 k-points, bands at 10 k-points): 59 s on 32 vCPUs (AMD EPYC).", "HSE06 single point with band energies (24 atoms, 8 k-points, bands at 4 k-points): 38 s on 16 vCPUs (AMD EPYC).", "HSE06+SOC single point with band energies (24 atoms, 8 k-points, bands at 4 k-points): 2.8 min on 32 vCPUs (AMD EPYC).", "Together these used 2.2 vCPU-hours."]}}